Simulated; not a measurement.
{"formula": "La2Zr2O7", "space_group": "Fd-3m", "property": "point defect", "of": {"defect": "Hf on La's site"}, "method": {"name": "r²SCAN supercell at one k-point, searched from several starting structures in PBEsol, relaxed in VASP, given its energies by single points in our DFT code, corrected for its size, and set against HSE06's band edges", "program": "VASP 6.6.1 for the supercells' structures, with our DFT code for their energies, our DFT code for the band edges and the permittivity, and pydefect 0.10.1 for the correction", "known_error": "Twenty donors' levels were 0.15 eV from measured ones on average, but the seven deeper than 0.1 eV were 0.4 off and the worst 1.4; formation energies were 0.5 eV off for Schottky and Frenkel pairs, nearly all in halides, and a like calculation of neutral oxygen vacancies was 0.8 eV off. All those tests but the oxygen vacancies' had VASP's energies for the supercells, and not our DFT code's. The cells weren't relaxed again in our DFT code, which would usually change the energies only slightly. A capture's relaxation and emission peak are more sensitive to that."}, "notes": ["Where Hf has a partly filled d or f shell, its levels are less sure, since r²SCAN misplaces such a shell.", "The remaining notes are on the crystal's structure and ground state.", "The gap in r²SCAN is typically 20 to 30% too narrow, by our tests."], "caution": "Some of these results are doubtful; see the notes after them.", "structure": {"origin_choice": 2, "cell": {"a": 10.814}, "sites": [["La", "16c", 0, 0, 0], ["Zr", "16d", 0.5, 0.5, 0.5], ["O", "8a", 0.125, 0.125, 0.125], ["O", "48f", 0.4184, 0.125, 0.125]], "relaxed_in": "r²SCAN", "starting_structure": "a measured one from the Crystallography Open Database"}, "values": {"host_band_gap_eV": 5.6, "stable_charges": [1, -1, -3], "further_charges_may_be_stable": true, "transition_levels": [{"charges": "+1/-1", "above_valence_band_eV": 4.44, "below_conduction_band_eV": 1.16}, {"charges": "-1/-3", "above_valence_band_eV": 4.65, "below_conduction_band_eV": 0.95}], "formation_energy_with_fermi_level_at_valence_band_top_eV": {"+1": -3.26, "-1": 5.61, "-2": 10.48, "-3": 14.92}, "formation_energy_with_fermi_level_in_mid_gap_eV": -0.46, "growth_for_these_energies": {"favours_the_defect": "most", "chemical_potentials_from_elements_at_0_K_eV": {"Hf": -0.66, "La": -1.55}, "in_equilibrium_with": ["solid ZrO₂ from the Materials Project", "solid ZrO (structure by analogy)", "solid La₂Hf₂O₇ from the Materials Project"]}, "capture_of_a_carrier": {"charge_before": -3, "captures": "hole", "zero_phonon_line_eV": 4.44, "relaxation_energy_eV": 0.86, "mean_phonon_energy_meV": 39, "huang_rhys_factor": null, "classical_barrier_to_nonradiative_capture_eV": null, "emission_peak_if_radiative_eV": 3.57, "emission_width_at_300_K_eV": 0.54}}, "ground_state": {"method": "r²SCAN", "program": "our DFT code", "energy_above_hull_meV_per_atom": 0, "magnetic_order": "none"}, "notes_on_the_results": {"notes": ["Charges from +1 to −3 were calculated, in a supercell of 88 atoms whose images lie 10.8 Å apart. There, at one mean-value k-point, away from Γ, VASP relaxed 17 defect structures with PBEsol, and then, with r²SCAN, the best at each charge that the defect held. A relaxation stops, often at its first step in the second functional, once it is predicted to gain under 4 meV more in the first or 8 meV in the second, and that gain is counted. One that runs out of steps may have up to 50 meV left. The size correction (after Kumagai and Oba) uses a static permittivity of 30.", "Aligned by the mean electrostatic potential, HSE06's valence-band top lies 0.73 eV below r²SCAN's, and its conduction-band bottom 0.32 eV above r²SCAN's, whose gap is 4.55 eV with the supercell's settings. Unless it is said below, a deep level stays put while those edges move, so its depth changes by that edge's shift.", "The formation energies and levels are from single points in our DFT code with r²SCAN, at the same k-point, on the structures that VASP relaxed: the perfect cell's and the defect's at charges of +1, 0, −1, −2 and −3. The elements' energies are our DFT code's too, as the chemical potentials are. The structures, the spins, the orbitals that decide which states count, the trapped electron's binding and the relaxation that follows a capture are VASP's. So are r²SCAN's own gap and band edges above, and the energy by which the perfect crystal traps a carrier, which therefore compares only roughly with the energies here.", "The level (+1/−1) is where those two charges cross, but the charge 0 may be stable between them, since the search for a trapped electron found only one that has at most a quarter of its orbital on any one atom, and whose depth this method can't give. Such a carrier can still be a small polaron that one atom shares with its neighbours. By r²SCAN or r²SCAN+rVV10, with the self-interaction taken out, most that we examined had over two thirds of their orbital on seven atoms. The charge of −1 may not be stable at all, since the state at a charge of 0 may lie lower. The level (−1/−3) takes more than one electron at once (negative U), and there the charge −2 lies 0.21 eV higher.", "At a charge of +1, it has 5 O at 2.00 to 2.11 Å, where La had 8 O at 2.34 to 2.64 Å (of which 3 O are now 3.27 to 3.59 Å away), and lies 0.7 Å off the site. At a charge of −1, it has 5 O at 1.99 to 2.10 Å, where La had 8 O at 2.34 to 2.64 Å (of which 3 O are now 3.17 to 3.54 Å away), and lies 0.7 Å off the site. At a charge of −3, it has 5 O at 1.97 to 2.07 Å, where La had 8 O at 2.34 to 2.64 Å (of which 3 O are now 3.24 to 3.51 Å away), and lies 0.7 Å off the site.", "At a charge of −3 the defect can capture a hole from the valence-band top, which frees 4.44 eV. The atoms then move, by 2.3 amu^½ Å in mass-weighted distance, and give 0.86 eV to phonons, so the emission peaks at 3.57 eV. Of that relaxation, 0.23 eV is the correction for the cell's size, mostly for the ions' polarisation beyond it. The motion and its forces are only those within the cell. By the forces that set off that motion, the phonons' mean energy is 39 meV. That makes the band 0.43 eV wide at half its height in the cold, and 0.54 eV at 300 K. The classical barrier to capture and the Huang–Rhys factor are too sensitive to the small forces that were left on the initial structure to be given. Any error in HSE06's gap passes into these energies. This capture is at the level (−2/−3), 4.44 eV above the valence-band top and 1.17 eV below the conduction-band bottom. That isn't among the levels above, since the state at a charge of −2 misses being stable by 0.21 eV where it comes nearest. In that state, with one unpaired electron and 69% of the atoms' spin on four Zr, it has 5 O at 1.98 to 2.08 Å, where La had 8 O at 2.34 to 2.64 Å (of which 3 O are now 3.23 to 3.53 Å away), and lies 0.7 Å off the site. Stiff modes rule the phonons' mean energy, so a Huang–Rhys factor made from it would be a lower bound. The hole is taken from its band's edge, though by this method it first traps itself in this crystal, by 0.59 eV, which would lower the zero-phonon line by as much. In our tests in GaN, this method's emission peaks were 0.15 to 0.9 eV too low.", "These further numbers aren't settled. A state at a charge of 0 isn't counted, since a carrier might trap itself more deeply. If it is counted, then by r²SCAN's own states, at +1, 0, −1, −2 and −3, the metastable (+1/0) lies 0.97 eV below the conduction-band bottom. At a charge of 0 the search for a trapped electron found one that is bound by 1.10 eV, but only 22% of it lies on its leading atom. The distortion that traps the electron costs 1.30 eV, so that its light would peak at 3.20 eV.", "O₂ is taken as no richer than at 1000 K and 1 bar, and all else is at 0 K. With the Fermi level less than 3.26 eV above the valence-band top, or less than 0.63 eV below the conduction-band bottom, its energy is below zero, so it would form until it had pushed the Fermi level back.", "By this method, the last electron at a charge of −3 is bound hardly more deeply, if at all, than one that traps itself in the perfect crystal, which gains perhaps 0.85 eV with its self-interaction avoided. So it may belong or pass to the host, and that charge may not be stable. Places off the site weren't searched at a charge of +1, and so small an ion may lie lower at one. Only the nearest neighbours are listed, so longer bonds may be left out. HSE06 often makes so wide a gap too narrow, by a few tenths of an eV or, in the widest, by over 2 eV, so levels may lie further from one edge or both than is given, and one just inside the true gap may be missed. The edges' error also passes into the formation energies of charged states, and of those with a shallow or localised carrier.", "The remaining notes are on the crystal's structure and ground state.", "Learned potentials relaxed some other structures of this formula and put them higher, and DFT didn't calculate them, so one may still be lower."]}, "run_times": {"this_property": ["Our DFT code, r²SCAN single point, 7 runs: from 5 s (22 atoms, 3×3×3 k-mesh) to 69 s (88 atoms, 1 k-point) on 4 vCPUs, summing to 4.5 min.", "Our DFT code, HSE06 single point (22 atoms, 16 k-points): 23 s on 16 vCPUs (AMD EPYC).", "Our DFT code, r²SCAN single point with band energies (22 atoms, 4×4×4 k-mesh, bands at 4 k-points): 12 s on 4 vCPUs (AMD EPYC).", "Our DFT code, r²SCAN DFPT Γ-point phonons, permittivity and Born charges with their ground state (22 atoms, 3×3×3 k-mesh, further k-points of its own for the field's response): 35 s on 16 vCPUs (AMD EPYC).", "pydefect, finite-size charge corrections, 29 runs: 2 to 5 s each on 4 vCPUs, summing to 83 s.", "Its runs, timed or not, include those on the perfect crystal, and any on an element, but not those behind its hull of competing phases."]}}